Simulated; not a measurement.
{"material": "monolayer InSe on Zn(0001)", "family": "contacts to monolayer semiconductors", "design": {"channel": "InSe", "contact": "Zn", "face": null}, "system": "monolayer InSe on Zn(0001)", "channel": "InSe", "contact": "Zn", "contact_structure": "hcp", "contact_face": "(0001)", "method": "One unstrained sheet on a slab of the contact, relaxed in r²SCAN+rVV10 by our DFT code, with 0.1 eV of Gaussian smearing, from a structure that the learned potential PET-MAD had chosen and relaxed. The free sheet's HSE06 band edges, with spin–orbit shifts from r²SCAN in VASP, are placed by the electrostatic potential at the sheet's innermost atoms. The values are the cells' weighted mean.", "check_against_measurements": {"summary": "Against published spectra of 18 monolayers on clean conductors (such as those of Bruix et al.), hole barriers were 0.20 eV off (root mean square, and 0.64 at worst), and the change from one channel to another 0.13 eV off, while three monolayer transistors' electron barriers (Xing et al. and Liu et al.) were 0.16 to 0.63 eV under the calculated ones. The change from one contact to another is much less sure: in those spectra it was 0.23 eV off, no better than predicting no change (0.20), and in devices, mostly of thicker flakes that were calculated as one sheet, it was 0.34 eV off against 0.42, a gain that rests on one laboratory's series, with only 5 of 14 large calculated changes measured at half their size or more. One more measured contact gave no result, as its relaxation didn't settle. A later comparison, with one spectrum each of MoSSe, WSSe, PtTe₂, phosphorene, arsenene and PbI₂ (such as that of Sakano et al.), was worse: their hole barriers were 0.38 eV off (0.73 for phosphorene), and a change of channel 0.41 eV, against 0.73 for predicting none. Beyond those, only the dichalcogenides of Mo and W, PtSe₂, InSe and GaSe were compared. The other properties, the metallic compounds and most of the other contacts weren't.", "properties": {"electron barrier": {"bar": "missed, with an error of 0.23 eV in a change of contact in spectra, against 0.20 for predicting no change, though it met the bar in devices and, over all the spectra, for a change of channel", "least_change_taken_as_resolved": "0.45 eV"}, "hole barrier": {"bar": "missed, with an error of 0.23 eV in a change of contact in spectra, against 0.20 for predicting no change, though it met the bar in devices and, over all the spectra, for a change of channel", "least_change_taken_as_resolved": "0.45 eV"}}, "failed": {"a barrier's change between two contacts, against spectra": "an error in a change of 0.23 eV, against a bar of 0.40 and 0.20 for predicting no change, though it beat that against devices"}}, "limits": "This is an ideal, clean and static contact to an undoped sheet, unlike a metal that is evaporated straight onto one. The free sheet's edges are moved rigidly, which leaves out the contact's screening of the gap and the mixing of their states. Barriers read from transistors can be far lower. Only pure Fe, Co and Ni have spin, and no charge density wave is looked for, though a contact's free top layer can relax into one. The sheet can shift one thin slab's work function by up to about 0.3 eV.", "definitions": "The electron barrier is the sheet's conduction edge less the Fermi level, and the hole barrier the Fermi level less its valence edge. The spacing is between the two facing planes of atoms. The work of separation parts the two without letting either relax.", "free_sheet": {"structure": "GaSe type", "lattice_A": [4.007, 4.007], "ionisation_energy_eV": 6.473, "electron_affinity_eV": 4.061}, "values": {"electron_barrier_eV": 0.198, "hole_barrier_eV": 2.214, "work_function_of_slab_underside_eV": 4.308, "vacuum_level_change_on_adding_sheet_eV": -0.029, "rigid_work_of_separation_J_per_m2": 0.359, "spacing_between_outer_planes_A": 3.211}, "cells": [{"contact_thickness": "4 planes", "contact_strains": [0.0045, 0.0045], "area_A2": 41.72, "weight": 0.5, "values": {"electron_barrier_eV": 0.24, "hole_barrier_eV": 2.172, "work_function_of_slab_underside_eV": 4.348, "vacuum_level_change_on_adding_sheet_eV": -0.029, "rigid_work_of_separation_J_per_m2": 0.342, "spacing_between_outer_planes_A": 3.244}, "largest_force_eV_per_A": 0.012, "structure_from_learned_potential": {"cell_A": [[0.0, 6.941, 0.0], [-6.011, -3.47, 0.0], [0.0, 0.0, 29.832]], "symbols": ["In", "In", "Se", "Se", "In", "In", "Se", "Se", "In", "In", "Se", "Se", "Zn", "Zn", "Zn", "Zn", "Zn", "Zn", "Zn", "Zn", "Zn", "Zn", "Zn", "Zn", "Zn", "Zn", "Zn", "Zn", "Zn", "Zn", "Zn", "Zn", "Zn", "Zn", "Zn", "Zn", "Zn", "Zn", "Zn", "Zn"], "positions_A": [[-8.301, 3.161, 21.547], [-8.285, 3.152, 18.739], [-8.304, 5.471, 22.832], [-8.315, 5.45, 17.406], [-4.297, 3.152, 21.548], [-4.306, 3.102, 18.742], [-4.299, 5.471, 22.816], [-4.306, 5.449, 17.471], [-6.306, 6.63, 21.546], [-6.34, 6.62, 18.738], [-6.302, 8.94, 22.83], [-6.308, 8.92, 17.41], [0.012, 0.014, 14.227], [-0.843, 2.477, 14.202], [-2.59, 0.486, 14.21], [-4.294, -1.485, 14.698], [-1.737, 4.966, 14.228], [-3.442, 2.993, 14.213], [-5.151, 0.975, 14.227], [-1.431, -0.496, 11.803], [-2.29, 1.983, 11.803], [-4.007, 0.0, 11.803], [-5.724, -1.983, 11.803], [-3.148, 4.462, 11.803], [-4.866, 2.479, 11.803], [-0.572, 3.966, 11.803], [0.0, 0.0, 9.424], [-0.859, 2.479, 9.424], [-2.576, 0.496, 9.424], [-4.293, -1.487, 9.424], [-1.717, 4.958, 9.424], [-3.435, 2.974, 9.424], [-5.152, 0.992, 9.424], [-1.431, -0.496, 7.0], [-2.29, 1.983, 7.0], [-4.007, 0.0, 7.0], [-5.724, -1.983, 7.0], [-3.148, 4.462, 7.0], [-4.866, 2.479, 7.0], [-0.572, 3.966, 7.0]]}, "structure_after_dft": {"cell_A": [[0.0, 6.941, 0.0], [-6.011, -3.47, 0.0], [0.0, 0.0, 29.832]], "symbols": ["In", "In", "Se", "Se", "In", "In", "Se", "Se", "In", "In", "Se", "Se", "Zn", "Zn", "Zn", "Zn", "Zn", "Zn", "Zn", "Zn", "Zn", "Zn", "Zn", "Zn", "Zn", "Zn", "Zn", "Zn", "Zn", "Zn", "Zn", "Zn", "Zn", "Zn", "Zn", "Zn", "Zn", "Zn", "Zn", "Zn"], "positions_A": [[-8.315, 3.141, 21.558], [-8.31, 3.146, 18.774], [-8.311, 5.456, 22.832], [-8.31, 5.458, 17.482], [-4.303, 3.147, 21.558], [-4.302, 3.143, 18.774], [-4.304, 5.456, 22.84], [-4.303, 5.458, 17.476], [-6.304, 6.611, 21.558], [-6.308, 6.614, 18.773], [-6.307, 8.926, 22.83], [-6.307, 8.928, 17.486], [0.002, 0.004, 14.211], [-0.855, 2.48, 14.205], [-2.576, 0.493, 14.205], [-4.293, -1.486, 14.418], [-1.72, 4.958, 14.211], [-3.437, 2.977, 14.206], [-5.15, 0.989, 14.209], [-1.431, -0.496, 11.804], [-2.29, 1.983, 11.804], [-4.007, 0.0, 11.804], [-5.724, -1.983, 11.804], [-3.148, 4.462, 11.804], [-4.866, 2.479, 11.804], [-0.572, 3.966, 11.804], [0.0, 0.0, 9.415], [-0.859, 2.479, 9.415], [-2.576, 0.496, 9.415], [-4.293, -1.487, 9.415], [-1.717, 4.958, 9.415], [-3.435, 2.974, 9.415], [-5.152, 0.992, 9.415], [-1.431, -0.496, 7.009], [-2.29, 1.983, 7.009], [-4.007, 0.0, 7.009], [-5.724, -1.983, 7.009], [-3.148, 4.462, 7.009], [-4.866, 2.479, 7.009], [-0.572, 3.966, 7.009]]}}, {"contact_thickness": "5 planes", "contact_strains": [0.0045, 0.0045], "area_A2": 41.72, "weight": 0.5, "values": {"electron_barrier_eV": 0.155, "hole_barrier_eV": 2.257, "work_function_of_slab_underside_eV": 4.269, "vacuum_level_change_on_adding_sheet_eV": -0.03, "rigid_work_of_separation_J_per_m2": 0.377, "spacing_between_outer_planes_A": 3.179}, "largest_force_eV_per_A": 0.025, "structure_from_learned_potential": {"cell_A": [[0.0, 6.941, 0.0], [-6.011, -3.47, 0.0], [0.0, 0.0, 32.17]], "symbols": ["In", "In", "Se", "Se", "In", "In", "Se", "Se", "In", "In", "Se", "Se", "Zn", "Zn", "Zn", "Zn", "Zn", "Zn", "Zn", "Zn", "Zn", "Zn", "Zn", "Zn", "Zn", "Zn", "Zn", "Zn", "Zn", "Zn", "Zn", "Zn", "Zn", "Zn", "Zn", "Zn", "Zn", "Zn", "Zn", "Zn", "Zn", "Zn", "Zn", "Zn", "Zn", "Zn", "Zn"], "positions_A": [[-6.908, 3.633, 23.883], [-6.902, 3.578, 21.076], [-6.91, 5.946, 25.16], [-6.901, 5.927, 19.807], [-2.906, 3.636, 23.887], [-2.925, 3.625, 21.079], [-2.901, 5.948, 25.167], [-2.897, 5.925, 19.748], [-4.904, 7.108, 23.89], [-4.872, 7.099, 21.082], [-4.907, 9.42, 25.17], [-4.899, 9.394, 19.743], [-0.009, 0.017, 16.56], [-0.866, 2.479, 17.043], [-2.567, 0.508, 16.571], [-4.316, -1.48, 16.58], [-1.717, 4.94, 16.571], [-3.423, 2.972, 16.545], [-5.168, 0.98, 16.563], [-1.431, -0.496, 14.148], [-2.29, 1.983, 14.148], [-4.007, 0.0, 14.148], [-5.724, -1.983, 14.148], [-3.148, 4.462, 14.148], [-4.866, 2.479, 14.148], [-0.572, 3.966, 14.148], [0.0, 0.0, 11.779], [-0.859, 2.479, 11.779], [-2.576, 0.496, 11.779], [-4.293, -1.487, 11.779], [-1.717, 4.958, 11.779], [-3.435, 2.974, 11.779], [-5.152, 0.992, 11.779], [-1.431, -0.496, 9.421], [-2.29, 1.983, 9.421], [-4.007, 0.0, 9.421], [-5.724, -1.983, 9.421], [-3.148, 4.462, 9.421], [-4.866, 2.479, 9.421], [-0.572, 3.966, 9.421], [0.0, 0.0, 7.0], [-0.859, 2.479, 7.0], [-2.576, 0.496, 7.0], [-4.293, -1.487, 7.0], [-1.717, 4.958, 7.0], [-3.435, 2.974, 7.0], [-5.152, 0.992, 7.0]]}, "structure_after_dft": {"cell_A": [[0.0, 6.941, 0.0], [-6.011, -3.47, 0.0], [0.0, 0.0, 32.17]], "symbols": ["In", "In", "Se", "Se", "In", "In", "Se", "Se", "In", "In", "Se", "Se", "Zn", "Zn", "Zn", "Zn", "Zn", "Zn", "Zn", "Zn", "Zn", "Zn", "Zn", "Zn", "Zn", "Zn", "Zn", "Zn", "Zn", "Zn", "Zn", "Zn", "Zn", "Zn", "Zn", "Zn", "Zn", "Zn", "Zn", "Zn", "Zn", "Zn", "Zn", "Zn", "Zn", "Zn", "Zn"], "positions_A": [[-6.905, 3.622, 23.81], [-6.904, 3.609, 21.025], [-6.906, 5.935, 25.083], [-6.905, 5.936, 19.74], [-2.898, 3.621, 23.81], [-2.91, 3.627, 21.025], [-2.898, 5.935, 25.082], [-2.899, 5.935, 19.727], [-4.903, 7.093, 23.811], [-4.892, 7.099, 21.026], [-4.902, 9.406, 25.084], [-4.902, 9.405, 19.722], [-0.005, 0.004, 16.501], [-0.86, 2.477, 16.836], [-2.573, 0.501, 16.502], [-4.302, -1.488, 16.508], [-1.715, 4.95, 16.505], [-3.429, 2.974, 16.497], [-5.156, 0.984, 16.501], [-1.431, -0.496, 14.106], [-2.29, 1.983, 14.106], [-4.007, 0.0, 14.106], [-5.724, -1.983, 14.106], [-3.148, 4.462, 14.106], [-4.866, 2.479, 14.106], [-0.572, 3.966, 14.106], [0.0, 0.0, 11.802], [-0.859, 2.479, 11.802], [-2.576, 0.496, 11.802], [-4.293, -1.487, 11.802], [-1.717, 4.958, 11.802], [-3.435, 2.974, 11.802], [-5.152, 0.992, 11.802], [-1.431, -0.496, 9.504], [-2.29, 1.983, 9.504], [-4.007, 0.0, 9.504], [-5.724, -1.983, 9.504], [-3.148, 4.462, 9.504], [-4.866, 2.479, 9.504], [-0.572, 3.966, 9.504], [0.0, 0.0, 7.115], [-0.859, 2.479, 7.115], [-2.576, 0.496, 7.115], [-4.293, -1.487, 7.115], [-1.717, 4.958, 7.115], [-3.435, 2.974, 7.115], [-5.152, 0.992, 7.115]]}}], "notes_on_the_results": {"notes": ["in the slab's own method the sheet's conduction edge lies at +0.05 eV from the Fermi level, so with 0.1 eV of smearing electrons enter that band and hold the Fermi level there; the electron barrier uses HSE06's edge with its spin–orbit shift, which lies at +0.15 eV from that one"]}, "run_times": ["starting structure from the learned potential PET-MAD, 2 runs (40 to 47 atoms): 50 to 53 s each on 16 vCPUs (AMD EPYC).", "r²SCAN+rVV10 relaxation in our DFT code, 2 runs (40 to 47 atoms): 174 to 213 s each on 16 vCPUs (AMD EPYC).", "r²SCAN+rVV10 single point in our DFT code, 2 runs (40 to 47 atoms): 142 to 184 s each on 16 vCPUs (AMD EPYC).", "r²SCAN+rVV10 single points on the whole and its two parts in our DFT code, 2 runs (40 to 47 atoms): 106 to 143 s each on 16 vCPUs (AMD EPYC)."]}